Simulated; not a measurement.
{"formula": "NiPS", "space_group": "Pbcn", "property": "relaxed structure and formation energy", "method": {"name": "r²SCAN+rVV10", "program": "dft", "known_error": "On layered crystals in our tests, it missed measured formation enthalpies by 0.08 eV per atom and volumes by 1.9% on average. Its competing phases and elements may have used any of our builds. Put on one zero, their energies agreed within 0.13 meV per atom in nine of ten, but about one magnetic run in fifty ended in another state."}, "notes": ["A learned potential took the relaxation's first steps, and DFT finished it. No distortion of lower symmetry was looked for, except any that an order of spins or orbitals brings, so the crystal may be unstable against one.", "The hull is built from a list of measured and predicted phases of these elements, in the same method. Most of those were relaxed by a learned potential and then loosely by DFT, which in a few left the potential's cell as it was.", "In our tests the cohesive energies of 22 transition metals missed by 0.4 eV per atom on average, and a compound carries its elements' errors in proportion."], "caution": "Some of these results are doubtful; see the notes after them.", "values": {"formation_energy_eV_per_atom": -0.461, "energy_above_hull_meV_per_atom": 3, "cohesive_energy_eV_per_atom": 4.31, "band_gap_eV": 0.68, "gap_is_direct": false, "least_direct_gap_eV": 0.72, "density_g_per_cm3": 4.32, "volume_Å3_per_atom": 15.6, "magnetic_order": "none", "dimensions_of_bonding": 2, "is_polar": false, "nearest_neighbours_Å": {"P–S": 2.14, "Ni–P": 2.16}, "neighbours": {"Ni": "2 P at 2.16 Å and 3 S (1 at 2.18, 1 at 2.19 and 1 at 3.08 Å) [NiP₂S₂ square; 2 more S at 3.47 to 3.50 Å]", "P": "1 S at 2.14 Å, 2 Ni at 2.16 Å and 1 P at 2.21 Å", "S": "1 P at 2.14 Å and 3 Ni (1 at 2.18, 1 at 2.19 and 1 at 3.08 Å)"}, "shortest_distances_of_other_pairs_Å": {"Ni–Ni": 3.21}, "lowest_mixture_of_other_formulas": [{"formula": "NiP2", "space_group": "Pnnm", "share_of_atoms": 0.429, "formation_energy_eV_per_atom": -0.453, "structure_is_by_analogy": true}, {"formula": "Ni3S4", "space_group": "Fd-3m", "share_of_atoms": 0.333, "formation_energy_eV_per_atom": -0.506, "structure_is_from": "the Materials Project"}, {"formula": "NiPS3", "space_group": "C2/m", "share_of_atoms": 0.238, "formation_energy_eV_per_atom": -0.428, "structure_is_from": "the Materials Project"}], "energy_above_that_mixture_meV_per_atom": 3}, "measured": ["Measured on NiPS (P213): volume 14.16 Å³/atom (diffraction)."], "structure": {"cell": {"a": 12.76, "b": 5.399, "c": 5.436}, "sites": [["Ni", "8d", 0.1179, 0.2499, 0.1482], ["P", "8d", 0.0859, 0.1214, 0.7786], ["S", "8d", 0.1528, 0.375, 0.5215]], "relaxed_in": "r²SCAN+rVV10", "before_relaxation": {"source": "a guess, made by putting other elements into another crystal's structure, and relaxing or resizing it with learned potentials", "space_group": "Pbcn", "cell": {"a": 13.491, "b": 5.411, "c": 5.444}, "sites": [["Ni", "8d", 0.1096, 0.2505, 0.1467], ["P", "8d", 0.0819, 0.1222, 0.7756], ["S", "8d", 0.1448, 0.374, 0.5195]]}}, "notes_on_the_results": {"notes": ["With a gap as narrow as this crystal's, r²SCAN+rVV10 can put the wrong valley lowest, as it does in Ge.", "Through its 3 S, Ni shares corners with 6 Ni (Ni–S–Ni 109 to 123°). That count leaves out P.", "The strongest bonds, judged by their lengths, form layers, and the shortest contact between those is Ni–S at 3.08 Å.", "The formation energy is relative to ferromagnetic fcc Ni, black P (measured enthalpies usually start from red P or else from white P, which lies higher) and orthorhombic S₈.", "The NiP₂ in the mixture lies 33 meV per atom below a measured form, which is in space group C2/c (COD 1526196).", "Another structure of this formula, one from Alexandria in space group Pca2_1, lies 7 meV per atom above the crystal.", "Another structure of this formula, a measured one (COD 9012257) in space group P2_13, lies 10 meV per atom above the crystal.", "No moments survive from a start with parallel spins.", "The band gap is indirect, from a point near k = (0, 0, 0.26) to Γ. At their nearest, the two edges' k-points lie 0.30 Å⁻¹ apart. The least direct gap lies at Γ. Here k is in the reciprocal axes of the conventional cell.", "At its size, the gap in r²SCAN+rVV10 is typically 20 to 40% too narrow, by our tests, and can be under half the real one."]}, "run_times": {"relaxation_and_ground_state": ["The learned potential PET-OMat, first guess at the structure, which DFT may not use (24 atoms): 11 s on 4 vCPUs (AMD EPYC).", "r²SCAN+rVV10 single point, 2 runs (24 atoms): 10 s (36 k-points, spin-polarised) and 15 s (128 k-points) on 16 vCPUs (AMD EPYC).", "r²SCAN+rVV10 relaxation, 2 runs (24 atoms): 14 s (100 k-points, 2 steps) and 26 s (60 k-points, 9 steps) on 16 vCPUs (AMD EPYC).", "r²SCAN+rVV10 single point with band energies, 2 runs (24 atoms, 60 k-points): 11 s (bands at 11 k-points) and 21 s (bands at 95 k-points) on 16 vCPUs (AMD EPYC).", "Together these used 27 vCPU-minutes."]}}